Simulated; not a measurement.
{"formula": "Li2Tl3NpS6", "space_group": "C2/m", "property": "relaxed structure and formation energy", "method": {"name": "r²SCAN", "program": "dft", "known_error": "On compounds of Pa to Cm in our tests, with or without rVV10, it missed over 50 measured formation enthalpies by 0.07 to 0.08 eV per atom and 147 volumes by 2.2% on average."}, "notes": ["A learned potential took the relaxation's first steps, and DFT finished it. No distortion of lower symmetry was looked for, except any that an order of spins or orbitals brings, so the crystal may be unstable against one.", "The hull is built from a list of measured and predicted phases of these elements, in the same method. Most of those were relaxed by a learned potential and then loosely by DFT, which in a few left the potential's cell as it was.", "In our tests the cohesive energies of Th to Cm missed by up to 1 eV per atom.", "Without spin–orbit coupling, which lowers free atoms of Tl, Pb, Bi and Po, the cohesive energy is too high.", "A label such as Tl1 counts that element's sites, in the structure's order.", "The formation energy is relative to bcc Li, hcp Tl, α-Np and orthorhombic S₈.", "Our list of phases has no other structure of this formula, so none was compared.", "Neptunium has no stable isotope, so this crystal is radioactive.", "r²SCAN can choose the wrong magnetic order, or give one to a crystal that really has none."], "caution": "Some of these results are doubtful; see the notes after them.", "structure": {"cell": {"a": 6.693, "b": 11.623, "c": 7.542, "beta": 106.34}, "sites": [["Li", "4g", 0, 0.1668, 0], ["Tl", "2c", 0, 0, 0.5], ["Tl", "4h", 0, 0.3294, 0.5], ["Np", "2b", 0, 0.5, 0], ["S", "4i", 0.2635, 0, 0.2084], ["S", "8j", 0.2202, 0.347, 0.1915]], "relaxed_in": "r²SCAN", "before_relaxation": {"source": "a calculated one from the Alexandria database", "space_group": "C2/m", "cell": {"a": 6.731, "b": 11.654, "c": 7.581, "beta": 106.44}, "sites": [["Li", "4g", 0, 0.1664, 0], ["Tl", "2c", 0, 0, 0.5], ["Tl", "4h", 0, 0.3306, 0.5], ["Np", "2b", 0, 0.5, 0], ["S", "4i", 0.2622, 0, 0.2057], ["S", "8j", 0.2194, 0.347, 0.1916]]}}, "values": {"formation_energy_eV_per_atom": -0.901, "energy_above_hull_meV_per_atom": 155, "cohesive_energy_eV_per_atom": 3.53, "band_gap_eV": 0.53, "gap_is_direct": false, "least_direct_gap_eV": 0.55, "density_g_per_cm3": 6.23, "volume_Å3_per_atom": 23.46, "magnetic_order": "ferrimagnetic", "kind_of_order_is_decided_in_this_method": false, "net_moment_μB_per_formula_unit": 0.0, "dimensions_of_bonding": 3, "is_polar": false, "nearest_neighbours_Å": {"Np–S": 2.49, "Li–S": 2.67, "Tl–S": 3.05}, "neighbours": {"Li": "6 S (2 at 2.67, 2 at 2.73 and 2 at 2.79 Å) [LiS₆ octahedron, angles 80 to 97°]", "Tl1": "6 S (4 at 3.10 and 2 at 3.18 Å) [TlS₆ octahedron, angles 70 to 110°]", "Tl2": "6 S (2 at 3.05, 2 at 3.09 and 2 at 3.27 Å) [TlS₆ octahedron, angles 71 to 106°]", "Np": "6 S (4 at 2.49 and 2 at 2.53 Å) [NpS₆ octahedron]", "S1": "1 Np at 2.53 Å, 2 Li at 2.79 Å and 3 Tl (2 at 3.05 and 1 at 3.18 Å)", "S2": "1 Np at 2.49 Å, 2 Li at 2.67 and 2.73 Å and 3 Tl (1 at 3.09, 1 at 3.10 and 1 at 3.27 Å)"}, "shortest_distances_of_other_pairs_Å": {"Tl–Tl": 3.82, "Li–Li": 3.86, "Li–Np": 3.87}, "lowest_mixture_of_other_formulas": [{"formula": "Tl4NpS4", "space_group": "C2/m", "share_of_atoms": 0.562, "formation_energy_eV_per_atom": -0.99, "structure_is_from": "Alexandria"}, {"formula": "Li2S", "space_group": "Fm-3m", "share_of_atoms": 0.25, "formation_energy_eV_per_atom": -1.511, "structure_is_from": "the Materials Project"}, {"formula": "S", "share_of_atoms": 0.104}, {"formula": "NpS3", "space_group": "P2_1/m", "share_of_atoms": 0.083, "formation_energy_eV_per_atom": -1.451, "structure_is_by_analogy": true}], "energy_above_that_mixture_meV_per_atom": 155}, "notes_on_the_results": {"notes": ["Through its 6 S, Li shares edges with 3 Li, 6 Tl and 3 Np, and corners with 6 Tl. Through its 6 S, each Tl shares edges with 4 Li, 6 Tl and 2 Np, and corners with 4 Li and 2 Np. Through its 6 S, Np shares edges with 6 Li and 6 Tl, and corners with 6 Tl.", "The magnetic order is undecided, since the lowest states are too close to rank with confidence.", "The gap depends on the order: in r²SCAN and on the same k-points, another state, with no moments, has a gap that is 0.06 eV wider.", "The band gap is indirect, from the zone-boundary point k = (0, 1, 0.5) to a point near k = (0.53, 0, −0.35). Both edges of the gap belong to the spin of the positive moments. The least direct gap within one spin lies at the zone-boundary point k = (0, 1, 0.5). The calculation leaves out spin–orbit coupling, which may narrow or close its gap. In our tests on 202 insulators with thallium, it took 0.15 eV off the gap in the median, and up to 1.0. Here k is in the reciprocal axes of the conventional cell.", "Its bands and formation energy have no values with spin–orbit coupling, since the further runs for that didn't find the crystal's gap again, even without the coupling. In r²SCAN their gaps are 0.40 eV with it and 0.59 eV without it, on their own k-mesh.", "Where a spin is spread over several atoms, as here, the gap in r²SCAN was typically about half of HSE06's in our tests."]}, "run_times": {"relaxation_and_ground_state": ["The learned potential PET-OMat, first guess at the structure, which DFT may not use (12 atoms): 10 s on 4 vCPUs (AMD EPYC).", "r²SCAN single point, 3 runs (12 atoms): from 20 s (45 k-points, light settings) to 4.4 min (40 k-points, spin-polarised) on 4 vCPUs (Intel Xeon), summing to 7.1 min.", "r²SCAN single point, 3 runs (12 atoms, spin-polarised): from 58 s (40 k-points) to 3.1 min (192 k-points) on 16 vCPUs (Intel Xeon), summing to 5.8 min.", "r²SCAN relaxation, 3 runs (12 atoms): from 35 s (180 k-points, 4 steps) to 6.8 min (180 k-points, spin-polarised, 6 steps) on 16 vCPUs (Intel Xeon), summing to 12 min.", "r²SCAN single point with band energies, 4 runs (12 atoms, 180 k-points, spin-polarised): from 82 s to 5.0 min (both of those: bands at 152 k-points) on 16 vCPUs (Intel Xeon), summing to 12 min.", "r²SCAN single point with band energies, 2 runs (12 atoms, 45 k-points, bands at 13 k-points, spin-polarised): 2.5 to 5.4 min each on 4 vCPUs (Intel Xeon).", "r²SCAN+SOC single point with band energies, 2 runs (12 atoms, 45 k-points): 76 s (bands at 13 k-points) and 5.6 min (with a search for the band edges over many further k-points) on 16 vCPUs (Intel Xeon).", "Together these used 11 vCPU-hours."]}}